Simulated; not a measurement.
{"formula": "SrCa3Ru4O12", "space_group": "Pm", "property": "electric field gradients and quadrupole couplings", "method": {"name": "r²SCAN", "program": "dft", "known_error": "In our tests on 74 crystals, none a known magnet or with a U, 83 quadrupole couplings lay typically 10% from the measured ones, but small ones can be far off, and in four salts with nearly degenerate d orbitals Fe's Mössbauer splittings were mostly 1.6 to 3 times too large."}, "notes": ["The gradients are for atoms at rest. Vzz is the tensor's principal value of largest size. A coupling is the size of eQVzz/h, for the isotope's tabulated quadrupole moment Q (Stone, IAEA, INDC(NDS)-0833, 2021). A site's number counts its element's sites in the structure's order.", "The gradients are those of the magnetic state, whose order, uneven filling of the orbitals or slight distortion can give a site a gradient or an asymmetry that the structure's symmetry forbids. Where it makes a site's atoms differ, the largest is given. An NQR line leaves out the hyperfine field of that order, which would split it.", "The remaining notes are on the crystal's structure and ground state.", "Without a U, r²SCAN can turn an insulating oxide or halide with moments into a metal.", "r²SCAN can give a metal moments that are too large, or that the real one lacks, and can choose the wrong order."], "caution": "Some of these results are doubtful; see the notes after them.", "values": {"sites": {"Sr": {"Vzz_1e21_V_per_m2": -3.82, "asymmetry": 0.9, "isotope": "87Sr", "quadrupole_coupling_size_MHz": 28.1, "highest_NQR_line_MHz": 4.37}, "Ca1": {"Vzz_1e21_V_per_m2": -2.37, "asymmetry": 0.39, "isotope": "43Ca", "quadrupole_coupling_size_MHz": 2.34, "highest_NQR_line_MHz": 0.492}, "Ca2": {"Vzz_1e21_V_per_m2": -2.2, "asymmetry": 0.36, "isotope": "43Ca", "quadrupole_coupling_size_MHz": 2.17, "highest_NQR_line_MHz": 0.46}, "Ca3": {"Vzz_1e21_V_per_m2": -1.72, "asymmetry": 0.28, "isotope": "43Ca", "quadrupole_coupling_size_MHz": 1.7, "highest_NQR_line_MHz": 0.362}, "Ru1": {"Vzz_1e21_V_per_m2": -1.39, "asymmetry": 0.39, "isotope": "101Ru", "quadrupole_coupling_size_MHz": 15.4, "highest_NQR_line_MHz": 4.5}, "Ru2": {"Vzz_1e21_V_per_m2": 1.34, "asymmetry": 0.73, "isotope": "101Ru", "quadrupole_coupling_size_MHz": 14.9, "highest_NQR_line_MHz": 4.12}, "O1": {"Vzz_1e21_V_per_m2": 9.51, "asymmetry": 0.14, "Vzz_axis": "along b (towards a neighbouring Ru)", "isotope": "17O", "quadrupole_coupling_size_MHz": 5.89, "highest_NQR_line_MHz": 1.76}, "O2": {"Vzz_1e21_V_per_m2": 9.16, "asymmetry": 0.2, "Vzz_axis": "along b", "isotope": "17O", "quadrupole_coupling_size_MHz": 5.67, "highest_NQR_line_MHz": 1.69}, "O3": {"Vzz_1e21_V_per_m2": 9.45, "asymmetry": 0.18, "Vzz_axis": "along b", "isotope": "17O", "quadrupole_coupling_size_MHz": 5.85, "highest_NQR_line_MHz": 1.74}, "O4": {"Vzz_1e21_V_per_m2": 9.36, "asymmetry": 0.24, "Vzz_axis": "along b", "isotope": "17O", "quadrupole_coupling_size_MHz": 5.8, "highest_NQR_line_MHz": 1.72}, "O5": {"Vzz_1e21_V_per_m2": 9.61, "asymmetry": 0.07, "Vzz_axis": "at 13° to its shortest bond (to Ru)", "isotope": "17O", "quadrupole_coupling_size_MHz": 5.95, "highest_NQR_line_MHz": 1.78}, "O6": {"Vzz_1e21_V_per_m2": 9.46, "asymmetry": 0.1, "Vzz_axis": "at 15° to its shortest bond (to Ru)", "isotope": "17O", "quadrupole_coupling_size_MHz": 5.85, "highest_NQR_line_MHz": 1.75}, "O7": {"Vzz_1e21_V_per_m2": 9.37, "asymmetry": 0.1, "Vzz_axis": "at 14° to its shortest bond (to Ru)", "isotope": "17O", "quadrupole_coupling_size_MHz": 5.8, "highest_NQR_line_MHz": 1.74}, "O8": {"Vzz_1e21_V_per_m2": 9.27, "asymmetry": 0.08, "Vzz_axis": "at 15° to its shortest bond (to Ru)", "isotope": "17O", "quadrupole_coupling_size_MHz": 5.74, "highest_NQR_line_MHz": 1.72}}}, "structure": {"cell": {"a": 5.409, "b": 7.715, "c": 5.54, "beta": 89.96}, "sites": [["Sr", "1a", -0.0012, 0, -0.0011], ["Ca", "1a", 0.4767, 0, 0.508], ["Ca", "1b", 0.5036, 0.5, 0.4032], ["Ca", "1b", 0.9784, 0.5, 0.8992], ["Ru", "2c", 0.49, 0.2527, 0.956], ["Ru", "2c", 0.9916, 0.2522, 0.4551], ["O", "1a", 0.5565, 0, 0.9287], ["O", "1a", 0.9018, 0, 0.4492], ["O", "1b", 0.0808, 0.5, 0.4749], ["O", "1b", 0.4006, 0.5, 0.984], ["O", "2c", 0.1984, 0.2156, 0.7448], ["O", "2c", 0.2936, 0.2074, 0.2553], ["O", "2c", 0.6952, 0.299, 0.6622], ["O", "2c", 0.7894, 0.2973, 0.1602]], "relaxed_in": "r²SCAN", "starting_structure": "a calculated one from the Materials Project"}, "ground_state": {"method": "r²SCAN", "program": "dft", "energy_above_hull_meV_per_atom": 8, "magnetic_order": "ferromagnetic"}, "notes_on_the_results": {"notes": ["By Löwdin's projections, O1's p orbital along the axis of Vzz holds 1.50 electrons, and the two across it 1.72 each on average; O5's p orbital along the axis of Vzz holds 1.50 electrons, and the two across it 1.72 each on average; O6's p orbital along the axis of Vzz holds 1.50 electrons, and the two across it 1.72 each on average. These counts move charge from anions to cations, so they compare only between sites with like neighbours, and to about 0.03 electron. In our tests such counts followed large changes of a gradient, but not always those of about 10%.", "At Sr, Ca1, Ca2, Ca3, Ru1 and Ru2, a coarser mesh of k-points may change the gradient by up to a quarter, or by 0.04 × 10²¹ V/m² where it is small.", "Where the asymmetry is near 1, Vzz's sign and axis say little.", "The remaining notes are on the crystal's structure and ground state.", "The ground state leaves out spin–orbit coupling, which is strong on Ru, and can change or remove the moments, and with them the order and any gap."]}, "run_times": {"this_property": ["r²SCAN single point with electric field gradients, 2 runs (20 atoms, spin-polarised): 1.9 min (392 k-points) and 3.9 min (810 k-points) on 16 vCPUs (AMD EPYC).", "r²SCAN single point (20 atoms, 480 k-points, spin-polarised): 2.8 min on 16 vCPUs (AMD EPYC).", "Together these used 2.3 vCPU-hours."]}}